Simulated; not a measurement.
{"formula": "Ca2Al2O5", "space_group": "Ima2", "property": "second-order optical susceptibility", "method": {"name": "r²SCAN perturbation theory to third order, for the electrons at low frequency with the ions held", "program": "The DFT code, with our own scripts for the figures over directions", "known_error": "In our tests on 17 crystals with gaps over 1.5 eV in r²SCAN, a main entry was typically 15% from the one measured with infrared light and at worst 3 times it, in NaNO₂, and small entries were far rougher."}, "notes": ["The response has local fields but no excitons, and keeps r²SCAN's own gap, which is about 4.3 eV on its k-mesh, though a mesh can miss the band edges.", "d is half of χ⁽²⁾, in Voigt's notation with x, y and z along a, b and c. Symmetry, and Kleinman's at low frequency, gives the entries that aren't listed, and all change sign in the inverted crystal.", "A powder's d is Kurtz and Perry's root mean square over orientations, which ignores phase matching. The largest d is a size, without its sign.", "The remaining notes are on the crystal's structure and ground state.", "The measured crystal that matches it was made under high pressure, and may be only metastable at normal pressure.", "The gap in r²SCAN is typically 20 to 30% too narrow, by our tests."], "values": {"powder_d_pm_per_V": 0.21, "largest_d_with_pump_and_harmonic_polarised_alike_pm_per_V": 0.41, "light_polarised_for_that_d": "along c", "d_pm_per_V": {"d33": 0.41, "d32": -0.22, "d31": -0.16}, "refractive_indices_for_light_polarised": {"along a": 1.797, "along b": 1.792, "along c": 1.786}, "miller_ratio_pm_per_V": 0.02}, "structure": {"cell": {"a": 14.376, "b": 5.403, "c": 5.227}, "sites": [["Ca", "8c", 0.1073, 0.0245, 0], ["Al", "4a", 0, 0, 0.4937], ["Al", "4b", 0.25, 0.5745, 0.043], ["O", "4b", 0.25, 0.6364, 0.3795], ["O", "8c", 0.0103, 0.7477, 0.2448], ["O", "8c", 0.1412, 0.0561, 0.4794]], "relaxed_in": "r²SCAN", "starting_structure": "a measured one from the Crystallography Open Database"}, "ground_state": {"method": "r²SCAN", "program": "dft", "energy_above_hull_meV_per_atom": 0, "magnetic_order": "none"}, "notes_on_the_results": {"notes": ["Miller's ratio is the powder's d over the cube of the mean linear susceptibility. The run bounds its own numerical error at 0.01 pm/V in an entry of d."]}, "run_times": {"this_property": ["r²SCAN DFPT Raman tensors and χ⁽²⁾ with their ground state (18 atoms, 3×3×3 k-mesh, 6×6×6 k-mesh for the field's response in a reduced basis): 23 min on 16 vCPUs (AMD EPYC)."]}}